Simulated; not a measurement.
{"formula": "Ge12Si17P3", "space_group": "P1", "property": "electric field gradients and quadrupole couplings", "method": {"name": "r²SCAN", "program": "dft", "known_error": "In our tests on 74 crystals, 83 quadrupole couplings of various elements lay typically 10% from the measured ones, and within 25% four times in five, though small ones can be far off."}, "notes": ["The gradients are for atoms at rest. Vzz is the tensor's principal value of largest size. A coupling is the size of eQVzz/h, for the isotope's tabulated quadrupole moment Q (Stone, IAEA, INDC(NDS)-0833, 2021). A site's number counts its element's sites in the structure's order."], "caution": "Some of these results are doubtful; see the notes after them.", "structure": {"cell": {"a": 6.677, "b": 10.267, "c": 10.461, "alpha": 80.37, "beta": 71.54, "gamma": 83.87}, "sites": [["Ge", "1a", 0, 0, 0], ["Ge", "1a", 0.0014, 0.3789, 0.87], ["Ge", "1a", 0.1074, 0.9594, 0.7661], ["Ge", "1a", 0.1162, 0.0885, 0.3986], ["Ge", "1a", 0.125, 0.4622, 0.2582], ["Ge", "1a", 0.492, 0.9418, 0.6915], ["Ge", "1a", 0.4948, 0.3236, 0.5537], ["Ge", "1a", 0.4957, 0.1992, 0.9398], ["Ge", "1a", 0.6121, 0.0132, 0.0845], ["Ge", "1a", 0.6225, 0.1507, 0.7051], ["Ge", "1a", 0.6245, 0.8972, 0.458], ["Ge", "1a", 0.9932, 0.5173, 0.4938], ["Si", "1a", 0.1183, 0.7228, 0.5127], ["Si", "1a", 0.1187, 0.2065, 0.0207], ["Si", "1a", 0.1183, 0.3408, 0.637], ["Si", "1a", 0.1242, 0.5844, 0.8852], ["Si", "1a", 0.4947, 0.6991, 0.4272], ["Si", "1a", 0.4989, 0.5706, 0.804], ["Si", "1a", 0.4964, 0.0693, 0.3141], ["Si", "1a", 0.4992, 0.8097, 0.0472], ["Si", "1a", 0.5058, 0.4466, 0.1801], ["Si", "1a", 0.6143, 0.5303, 0.573], ["Si", "1a", 0.6217, 0.273, 0.3213], ["Si", "1a", 0.6231, 0.405, 0.9513], ["Si", "1a", 0.6265, 0.6491, 0.1967], ["Si", "1a", 0.9934, 0.2558, 0.2458], ["Si", "1a", 0.9991, 0.7521, 0.7432], ["Si", "1a", 0.9981, 0.1404, 0.6242], ["Si", "1a", 1.003, 0.6322, 0.1079], ["P", "1a", 0.1505, 0.8176, 0.1094], ["P", "1a", 0.6333, 0.7643, 0.8237], ["P", "1a", 0.9909, 0.8894, 0.3863]], "relaxed_in": "r²SCAN", "starting_structure": "a calculated one from the Open Quantum Materials Database"}, "values": {"sites": {"Ge1": {"Vzz_1e21_V_per_m2": 5.91, "asymmetry": 0.43, "Vzz_axis": "towards a neighbouring P", "isotope": "73Ge", "quadrupole_coupling_size_MHz": 28.0, "highest_NQR_line_MHz": 4.6}, "Ge2": {"Vzz_1e21_V_per_m2": -0.36, "asymmetry": 0.76, "Vzz_axis": "at 45° to its shortest bond (to Si)", "isotope": "73Ge", "quadrupole_coupling_size_MHz": 1.7, "highest_NQR_line_MHz": 0.269}, "Ge3": {"Vzz_1e21_V_per_m2": 2.94, "asymmetry": 0.81, "Vzz_axis": "towards a neighbouring Ge", "isotope": "73Ge", "quadrupole_coupling_size_MHz": 13.9, "highest_NQR_line_MHz": 2.19}, "Ge4": {"Vzz_1e21_V_per_m2": 6.14, "asymmetry": 0.23, "Vzz_axis": "towards a neighbouring P", "isotope": "73Ge", "quadrupole_coupling_size_MHz": 29.1, "highest_NQR_line_MHz": 4.83}, "Ge5": {"Vzz_1e21_V_per_m2": 2.99, "asymmetry": 0.29, "Vzz_axis": "towards a neighbouring Ge", "isotope": "73Ge", "quadrupole_coupling_size_MHz": 14.2, "highest_NQR_line_MHz": 2.35}, "Ge6": {"Vzz_1e21_V_per_m2": 9.56, "asymmetry": 0.05, "Vzz_axis": "towards a neighbouring P", "isotope": "73Ge", "quadrupole_coupling_size_MHz": 45.3, "highest_NQR_line_MHz": 7.55}, "Ge7": {"Vzz_1e21_V_per_m2": -2.53, "asymmetry": 0.71, "Vzz_axis": "at 14° to its shortest bond (to Si)", "isotope": "73Ge", "quadrupole_coupling_size_MHz": 12.0, "highest_NQR_line_MHz": 1.91}, "Ge8": {"Vzz_1e21_V_per_m2": 2.9, "asymmetry": 0.98, "isotope": "73Ge", "quadrupole_coupling_size_MHz": 13.8, "highest_NQR_line_MHz": 2.1}, "Ge9": {"Vzz_1e21_V_per_m2": 1.49, "asymmetry": 0.76, "Vzz_axis": "at 71° to its shortest bond (to Si)", "isotope": "73Ge", "quadrupole_coupling_size_MHz": 7.08, "highest_NQR_line_MHz": 1.12}, "Ge10": {"Vzz_1e21_V_per_m2": -3.47, "asymmetry": 0.6, "Vzz_axis": "towards a neighbouring Si", "isotope": "73Ge", "quadrupole_coupling_size_MHz": 16.4, "highest_NQR_line_MHz": 2.66}, "Ge11": {"Vzz_1e21_V_per_m2": 5.17, "asymmetry": 0.59, "Vzz_axis": "at 14° to its shortest bond (to P)", "isotope": "73Ge", "quadrupole_coupling_size_MHz": 24.5, "highest_NQR_line_MHz": 3.96}, "Ge12": {"Vzz_1e21_V_per_m2": 3.01, "asymmetry": 0.29, "Vzz_axis": "towards a neighbouring Ge", "isotope": "73Ge", "quadrupole_coupling_size_MHz": 14.3, "highest_NQR_line_MHz": 2.36}, "Si1": {"Vzz_1e21_V_per_m2": 0.85, "asymmetry": 0.65}, "Si2": {"Vzz_1e21_V_per_m2": -0.94, "asymmetry": 0.82}, "Si3": {"Vzz_1e21_V_per_m2": -1.09, "asymmetry": 0.42}, "Si4": {"Vzz_1e21_V_per_m2": -0.73, "asymmetry": 0.72}, "Si5": {"Vzz_1e21_V_per_m2": -0.9, "asymmetry": 0.58}, "Si6": {"Vzz_1e21_V_per_m2": 3.71, "asymmetry": 0.1}, "Si7": {"Vzz_1e21_V_per_m2": -1.15, "asymmetry": 0.76}, "Si8": {"Vzz_1e21_V_per_m2": 3.04, "asymmetry": 0.62}, "Si9": {"Vzz_1e21_V_per_m2": 0.75, "asymmetry": 0.9}, "Si10": {"Vzz_1e21_V_per_m2": -0.69, "asymmetry": 0.96}, "Si11": {"Vzz_1e21_V_per_m2": 1.5, "asymmetry": 0.22}, "Si12": {"Vzz_1e21_V_per_m2": -0.53, "asymmetry": 0.73}, "Si13": {"Vzz_1e21_V_per_m2": -0.69, "asymmetry": 0.87}, "Si14": {"Vzz_1e21_V_per_m2": -1.01, "asymmetry": 0.69}, "Si15": {"Vzz_1e21_V_per_m2": 3.43, "asymmetry": 0.41}, "Si16": {"Vzz_1e21_V_per_m2": -1.23, "asymmetry": 0.35}, "Si17": {"Vzz_1e21_V_per_m2": 1.8, "asymmetry": 0.52}, "P1": {"Vzz_1e21_V_per_m2": -7.05, "asymmetry": 0.25}, "P2": {"Vzz_1e21_V_per_m2": 0.47, "asymmetry": 0.64}, "P3": {"Vzz_1e21_V_per_m2": -6.88, "asymmetry": 0.18}}}, "ground_state": {"method": "r²SCAN", "program": "dft", "energy_above_hull_meV_per_atom": 81, "magnetic_order": "none"}, "notes_on_the_results": {"notes": ["By Löwdin's projections, Ge1's p orbital along the axis of Vzz holds 0.80 electrons, and the two across it 0.92 each on average; Ge4's p orbital along the axis of Vzz holds 0.82 electrons, and the two across it 0.95 each on average; Ge6's p orbital along the axis of Vzz holds 0.77 electrons, and the two across it 0.92 each on average. These counts move charge from anions to cations, so they compare only between sites with like neighbours, and to about 0.03 electron. In our tests an imbalance of under 0.2 electron followed the gradient poorly.", "At Si1, Si2, Si3, Si4, Si5, Si6, Si7, Si8, Si9, Si10, Si11, Si12, Si13, Si14, Si15, Si16, Si17, P1, P2 and P3, a coarser mesh of k-points may change the gradient by up to a quarter, or by 0.04 × 10²¹ V/m² where it is small.", "Where the asymmetry is near 1, Vzz's sign and axis say little."]}, "run_times": {"this_property": ["r²SCAN single point with electric field gradients, 2 runs (32 atoms): 56 s (84 k-points) and 94 s (180 k-points) on 16 vCPUs (AMD EPYC).", "r²SCAN single point (32 atoms, 168 k-points): 2.1 min on 16 vCPUs (AMD EPYC).", "Together these used 73 vCPU-minutes."]}}